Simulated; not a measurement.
{"formula": "Zr3Se", "space_group": "P4_2/n", "property": "relaxed structure and formation energy", "method": {"name": "r²SCAN", "program": "dft", "known_error": "On compounds other than oxides and halides in our tests, it missed measured formation enthalpies by 0.06 eV per atom and volumes by 1.6% on average. Its competing phases and elements may have used any of our builds. Put on one zero, their energies agreed within 0.13 meV per atom in nine of ten, but about one magnetic run in fifty ended in another state."}, "notes": ["A learned potential took the relaxation's first steps, and DFT finished it. No distortion of lower symmetry was looked for, except any that an order of spins or orbitals brings, so the crystal may be unstable against one.", "The hull is built from a list of measured and predicted phases of these elements, in the same method. Most of those were relaxed by a learned potential and then loosely by DFT, which in a few left the potential's cell as it was.", "In our tests the cohesive energies of 22 transition metals missed by 0.4 eV per atom on average, and a compound carries its elements' errors in proportion.", "The states at the Fermi level are averaged over about 0.1 eV.", "A label such as Zr1 counts that element's sites, in the structure's order.", "The formation energy is relative to ω-Zr (lower in r²SCAN than its usual form) and trigonal Se."], "structure": {"origin_choice": 2, "cell": {"a": 10.951, "c": 5.499}, "sites": [["Zr", "8g", 0.0356, 0.5673, 0.2335], ["Zr", "8g", 0.1093, 0.2256, 0.035], ["Zr", "8g", 0.147, 0.6643, 0.7039], ["Se", "8g", 0.0437, 0.2129, 0.5399]], "relaxed_in": "r²SCAN", "before_relaxation": {"source": "a calculated one from the Alexandria database", "space_group": "P4_2/n", "origin_choice": 2, "cell": {"a": 10.968, "c": 5.517}, "sites": [["Zr", "8g", 0.0354, 0.5672, 0.2345], ["Zr", "8g", 0.109, 0.2251, 0.0335], ["Zr", "8g", 0.1472, 0.6642, 0.7052], ["Se", "8g", 0.0435, 0.2132, 0.5382]]}}, "values": {"formation_energy_eV_per_atom": -0.788, "energy_above_hull_meV_per_atom": 5, "cohesive_energy_eV_per_atom": 5.69, "band_gap_eV": 0.0, "states_at_fermi_level_per_eV_per_atom": 0.66, "unenhanced_sommerfeld_coefficient_mJ_per_K2_per_mol_of_atoms": 1.56, "density_g_per_cm3": 7.1, "volume_Å3_per_atom": 20.61, "magnetic_order": "none", "dimensions_of_bonding": 3, "is_polar": false, "nearest_neighbours_Å": {"Zr–Se": 2.74}, "neighbours": {"Zr1": "3 Se (1 at 2.74, 1 at 2.85 and 1 at 2.93 Å) and 10 Zr at 3.05 to 3.44 Å", "Zr2": "4 Se (1 at 2.80, 2 at 2.82 and 1 at 2.87 Å) and 8 Zr at 3.11 to 3.38 Å", "Zr3": "2 Se at 2.77 and 2.82 Å and 12 Zr at 2.93 to 3.44 Å", "Se": "9 Zr at 2.74 to 2.93 Å"}, "lowest_mixture_of_other_formulas": [{"formula": "Zr2Se", "space_group": "Pnnm", "share_of_atoms": 0.75, "formation_energy_eV_per_atom": -1.058, "structure_is_from": "the Materials Project"}, {"formula": "Zr", "share_of_atoms": 0.25}], "energy_above_that_mixture_meV_per_atom": 5}, "notes_on_the_results": {"notes": ["Through its 3 Se, Zr1 shares edges with 3 Zr, and corners with 18 Zr (Zr–Se–Zr 65 to 136°). Through its 4 Se, Zr2 shares edges with 7 Zr, and corners with 18 Zr (Zr–Se–Zr 67 to 150°). Through its 2 Se, Zr3 shares corners with 16 Zr (Zr–Se–Zr 65 to 147°).", "Another structure of this formula, one built by analogy with a form of Zr₃Te, in space group I-4, lies 11 meV per atom above the crystal.", "The relaxed crystal is itself among the listed phases, one from Alexandria.", "No lower state came from starting with parallel or opposed spins. The first, coarse run had moments, which died in the relaxation."]}, "run_times": {"relaxation_and_ground_state": ["The learned potential PET-MAD, first guess at the structure, which DFT may not use (32 atoms): 10 s on 4 vCPUs (AMD EPYC).", "r²SCAN single point, 14 runs: from 42 s (32 atoms, 12 k-points, spin-polarised) to 14 min (32 atoms, 72 k-points, spin-polarised, light settings) on 4 vCPUs, summing to 38 min.", "r²SCAN single point (32 atoms, 72 k-points, spin-polarised, light settings): 36 s on 16 vCPUs (Intel Xeon).", "r²SCAN relaxation (32 atoms, 72 k-points, spin-polarised, 5 steps): 5 s on one H100 GPU.", "r²SCAN relaxation (32 atoms, 72 k-points, spin-polarised, 5 steps): 64 s on 16 vCPUs (AMD EPYC).", "r²SCAN single point with band energies (32 atoms, 72 k-points, bands at 69 k-points): 81 s on 4 vCPUs (Intel Xeon 6975P-C).", "Together these used 3.1 vCPU-hours and 5 s of an H100."]}}